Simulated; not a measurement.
{"formula": "KUPuCl6", "space_group": "P-31c", "property": "Bader charges", "method": {"name": "r²SCAN+U (U = 1 eV on uranium and 1 eV on Pu), with Bader's analysis of the density", "program": "our DFT code", "known_error": "In our tests on over 100 crystals, our DFT code's and VASP's mean charges of an element differed by 0.01 e in the median, and by about 0.3 e at most, in perchlorates, where our DFT code's match a calculation with all the electrons."}, "notes": ["A Bader charge is not an oxidation state: in a salt it's usually smaller, and in an alloy it also counts how the atoms share the space.", "Our own script averages the atoms' charges, and gives any maximum of the density on a bond between two like atoms of a non-metal or metalloid to those atoms.", "The values leave out spin–orbit coupling.", "The remaining notes are on the crystal's structure and ground state.", "The ground state's moments on uranium and plutonium are the spins alone, without the orbital moments that spin–orbit coupling brings. The real moments on uranium and plutonium, and their order, may be quite different, or they may vanish.", "The ground state's two gaps alone don't show whether spin–orbit coupling has inverted the bands.", "In our tests on UO₂, CeO₂ and CeF₃, the gap in r²SCAN+U was about 1 to 3 eV too narrow (against the measured gaps in Chen and Kaltsoyannis, J. Phys. Chem. C 126, 11426, 2022; Lukens et al., Chemical Science, 2023; and Itoh et al., Journal of Luminescence, 2009).", "With spin–orbit coupling a gap in r²SCAN+U is usually too narrow, unless the bands are inverted, so it needn't be nearer the real one than the gap without.", "r²SCAN+U can choose the wrong magnetic order, or give one to a crystal that really has none."], "caution": "The crystal's structure or ground state is in some doubt; see the notes after the results.", "values": {"mean_charges_e": {"K": 0.89, "U": 2.1, "Pu": 1.63, "Cl": -0.77}, "mean_basin_volumes_Å3": {"K": 22.7, "U": 22.2, "Pu": 24.3, "Cl": 37.6}}, "structure": {"cell": {"a": 7.398, "c": 13.001}, "sites": [["K", "2b", 0, 0, 0], ["U", "2c", "1/3", "2/3", 0.25], ["Pu", "2d", "2/3", "1/3", 0.25], ["Cl", "12i", 0.0087, 0.3641, 0.1322]], "relaxed_in": "r²SCAN+U (U = 1 eV on uranium and 1 eV on Pu)", "starting_structure": "a calculated one from the Alexandria database"}, "ground_state": {"method": "r²SCAN+U", "program": "our DFT code", "energy_above_hull_meV_per_atom": 63, "magnetic_order": "ferromagnetic", "kind_of_order_is_decided_in_this_method": false}, "notes_on_the_results": {"notes": ["The basins leave out 4% of the cell, where the density is under 0.001 electrons per bohr³.", "The remaining notes are on the crystal's structure and ground state.", "The lowest calculated mixture of competing phases rests on the fitted energy of U, with which that metal's compounds can be off by 1 eV for each of its atoms. Alloys and other metal-rich compounds of U are left out in r²SCAN+U, and one of them might lower the mixture.", "The magnetic order is undecided, since the lowest states are too close to rank with confidence."]}, "run_times": {"this_property": ["Our DFT code, r²SCAN+U single point with Bader charges (18 atoms, 75 k-points, spin-polarised): 27 s on 16 vCPUs (AMD EPYC)."]}}